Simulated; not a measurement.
{"formula": "ScFe2Pt9", "space_group": "P4/mmm", "property": "magnetic ground state among collinear orders", "method": {"name": "r²SCAN", "program": "dft", "known_error": "On metals of V to Ni other than oxides and halides in our tests, it told rightly whether a magnet has a net moment or is an antiferromagnet in 82 of 96, made strong magnets' net moments 14% too large on average, and gave moments to 13 of 22 that have no magnetic order. Its competing phases and elements may have used any of our builds. Put on one zero, their energies agreed within 0.13 meV per atom in nine of ten, but about one magnetic run in fifty ended in another state."}, "notes": ["The moments are spins alone, and a site's is that within a sphere whose radius is about 0.4 of its atom's shortest bond.", "A label such as Pt1 counts that element's sites, in the structure's order.", "The values with spin–orbit coupling rest on a further run, with no atom moved and the spins started along c. All the others leave it out.", "r²SCAN puts the magnetic metals Cr, Fe and Co too low in energy beside many of their compounds, so one that has been made can seem unstable, most of all where that element is among its competing phases.", "Plain r²SCAN's moments in the antiferromagnetic metals that we tested were about right where the measured ones are large, but 1 to 2 μB too high where those are about 2 μB or less. Plain r²SCAN also gives moments, small or large, to many metals that have no magnetic order."], "caution": "Some of these results are doubtful; see the notes after them.", "values": {"magnetic_order": "antiferromagnetic", "kind_of_order_is_decided_in_this_method": true, "net_moment_μB_per_formula_unit": 0.0, "site_moments_μB": {"Fe": [3.62, -3.62], "Pt1": [0.16, -0.16], "Pt3": [0.26, -0.26], "Pt4": [0.23, -0.23]}, "with_spin_orbit": {"sizes_of_spin_moments_μB": {"Fe": 3.61, "Pt": {"from": 0.0, "to": 0.25}}}, "without_it_on_the_same_k_points": {"sizes_of_spin_moments_μB": {"Fe": 3.62, "Pt": {"from": 0.0, "to": 0.26}}}, "list_of_orders": [{"order": "the ground state's order (spins opposed in all of the Fe–Fe pairs at 3.86 Å, none at 3.92 Å and none at 7.90 Å)", "energy_meV_per_magnetic_atom": -37}, {"order": "spins opposed in none of the Fe–Fe pairs at 3.86 Å, half at 3.92 Å and none at 7.90 Å", "energy_meV_per_magnetic_atom": -30}, {"order": "spins opposed in none of the Fe–Fe pairs at 3.86 Å, all at 3.92 Å and none at 7.90 Å", "energy_meV_per_magnetic_atom": -28}, {"order": "spins opposed in all of the Fe–Fe pairs at 3.86 Å, half at 3.92 Å and none at 7.90 Å", "energy_meV_per_magnetic_atom": -28}, {"order": "parallel spins", "energy_meV_per_magnetic_atom": 0}]}, "structure": {"cell": {"a": 3.929, "c": 11.688}, "sites": [["Sc", "1a", 0, 0, 0], ["Fe", "2g", 0, 0, 0.3382], ["Pt", "1c", 0.5, 0.5, 0], ["Pt", "2e", 0, 0.5, 0.5], ["Pt", "2h", 0.5, 0.5, 0.3363], ["Pt", "4i", 0, 0.5, 0.1736]], "relaxed_in": "r²SCAN", "starting_structure": "a calculated one from the Alexandria database"}, "ground_state": {"method": "r²SCAN", "program": "dft", "energy_above_hull_meV_per_atom": 3}, "notes_on_the_results": {"notes": ["By their coarse meshes of k-points, the list's energies can be several meV off.", "Spins are opposed in all of the Fe–Fe pairs at 3.78 Å and in none at 3.93 Å. The spins form (001) layers 3.8 to 7.9 Å apart, two up and two down.", "This is the lowest state found from 14 collinear starts. The list's distances and energies, per Fe, are from rougher runs with fewer k-points, on the structure relaxed from parallel spins. With the two compared states relaxed and with the full k-points, this state lies 41 meV per Fe below parallel spins. The list leaves out further states, from −24 up.", "By our own fit to the orders' energies, the couplings compete. So a non-collinear order, which this search leaves out, may be lower."]}}